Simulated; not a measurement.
{"formula": "Ca2Mg3Al", "space_group": "R-3m", "property": "optical response and colour of a metal", "method": {"name": "r²SCAN", "program": "dft", "known_error": "In our tests on 21 metals, its reflectance near 633 nm missed the measured one by 4 percentage points in the median, but by 19 to 28 in copper, TiN and AuAl₂, and in an earlier test by 38 in VN."}, "notes": ["The spectrum is that of independent particles, without local fields or spin–orbit coupling. The free electrons' damping isn't calculated, but taken as 0.1 eV. The transitions between bands are smeared by 0.1 eV, and their lifetimes, which would smooth peaks and dips, are left out.", "A reflectance is a flat surface's at normal incidence, and the colour is that of its mirror reflection in daylight. They and ε are means over polarisations. The film is free-standing and has that mean ε, and the sunlight is AM1.5G. The sphere is far smaller than the wavelength, and a value for a range is a mean over photon energy.", "The lowest plasmon is taken as the first energy at which ε₁ rises through zero with an ε₂ under 2, or under 5 if that zero is sharp. The strongest peak of energy loss can lie far higher. Over 8 eV ε₁ often grazes zero, so the plasmon can be many eV wide, and another zero could have counted. Its energy hasn't been tested against measurement."], "structure": {"cell": {"a": 6.045, "c": 14.893}, "sites": [["Ca", "6c", 0, 0, 0.3728], ["Mg", "9d", 0.5, 0, 0.5], ["Al", "3a", 0, 0, 0]], "relaxed_in": "r²SCAN", "starting_structure": "a calculated one from the Alexandria database"}, "values": {"unscreened_plasma_energy_of_free_electrons_eV": 4.78, "least_unscreened_plasma_energy_over_polarisations_eV": 4.46, "polarisation_of_plasmon_and_onset": "along c", "lowest_plasmon_eV": 10.78, "interband_onset_eV": null, "reflectance_percent": {"450 nm": 57, "550 nm": 72, "633 nm": 78, "650 nm": 77}, "permittivity_at_633_nm": {"ε1": -15, "ε2": 10}, "interband_ε2": {"0.5 eV": 86, "0.75 eV": 58, "1 eV": 36, "1.25 eV": 26, "1.5 eV": 15, "2 eV": 8.9, "3 eV": 6.8, "5 eV": 2.9}, "plasmonic_quality_−ε1/ε2_at_633_nm": 1.5, "colour_CIELAB": {"L*": 88, "a*": 1, "b*": 12, "C*": 12}, "sunlight_absorbed_by_an_opaque_piece_percent": 25, "daylight_through_a_10_nm_film_percent": 41, "width_of_hyperbolic_range_eV": 0.0, "absorption_of_a_small_sphere_in_water_um2_per_um3": {"400 to 700 nm": 27, "700 to 1350 nm": 3.5}, "mean_interband_ε2_from_800_to_2500_nm": 40}, "ground_state": {"method": "r²SCAN", "program": "dft", "energy_above_hull_meV_per_atom": 30, "magnetic_order": "none"}, "notes_on_the_results": {"notes": ["The free electrons' plasma energy is 4.78 eV (4.5 across c and 5.4 along c). The plasmon is given for light polarised along c, where the crystal conducts best. With the transitions between bands, the lowest plasmon lies at 10.78 eV, where that polarisation's ε₁ rises through zero and ε₂, with the free electrons' part, is 0.12.", "For light polarised along c, the ε₂ of the transitions between bands is already over 1 at 0.3 eV, the lowest energy that is looked at, so no onset is given. A clear window, in which it stays under 1 just above the plasmon, is looked for only where the plasmon lies under 5 eV.", "At 633 nm, depending on the polarisation, it reflects 75% across c and 84% along c, a contrast of 10 points by the unrounded values.", "The absorption of a small sphere of it in water has no strong, clear peak between 0.5 and 5 eV, but rises to 173 μm² per μm³ by 5 eV. The sphere's plasmon needs ε₁ near −3.5 and a small ε₂."]}, "run_times": {"this_property": ["r²SCAN single point with independent-particle optics (6 atoms, 7×7×7 k-mesh, 84 bands, k·p interpolation between the k-points): 53 s on 4 vCPUs (AMD EPYC)."]}}